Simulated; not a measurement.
{"formula": "YAgNiF6", "space_group": "P-31c", "property": "magnetic ground state among collinear orders", "method": {"name": "r²SCAN+U (U = 2.4 eV on Ni)", "program": "dft", "known_error": "On oxides and halides with a U in our tests, it told rightly whether a magnet has a net moment or is an antiferromagnet in 158 of 184, missed measured ordered moments by 0.3 μB on average, and gave an order to 10 of 11 that really have none. Its competing phases and elements may have used any of our builds. Put on one zero, their energies agreed within 0.13 meV per atom in nine of ten, but about one magnetic run in fifty ended in another state."}, "notes": ["The moments are spins alone, and a site's is that within a sphere whose radius is about 0.4 of its atom's shortest bond.", "In our tests on five chlorides and bromides, the gap in r²SCAN with a U was up to 1.5 eV too narrow. We have tested no fluoride, whose gap may be several eV too narrow."], "caution": "Some of these results are doubtful; see the notes after them.", "structure": {"cell": {"a": 5.65, "c": 9.683}, "sites": [["Ag", "2b", 0, 0, 0], ["Y", "2c", "1/3", "2/3", 0.25], ["Ni", "2d", "2/3", "1/3", 0.25], ["F", "12i", 0.0227, 0.3776, 0.6379]], "relaxed_in": "r²SCAN+U (U = 2.4 eV on Ni)", "starting_structure": "a calculated one from the Alexandria database"}, "values": {"magnetic_order": "antiferromagnetic", "kind_of_order_is_decided_in_this_method": false, "net_moment_μB_per_formula_unit": 0.0, "site_moments_μB": {"Ni": [1.75, -1.75]}, "list_of_orders": [{"order": "spins opposed in 2/3 of the Ni–Ni pairs at 5.65 Å and 2/3 at 5.84 Å", "energy_meV_per_magnetic_atom": -0.2}, {"order": "the ground state's order (spins opposed in none of the Ni–Ni pairs at 5.65 Å and all at 5.84 Å)", "energy_meV_per_magnetic_atom": -0.1}, {"order": "spins opposed in 2/3 of the Ni–Ni pairs at 5.65 Å and half at 5.84 Å", "energy_meV_per_magnetic_atom": -0.1}, {"order": "spins opposed in 2/3 of the Ni–Ni pairs at 5.65 Å and 1/3 at 5.84 Å", "energy_meV_per_magnetic_atom": -0.1}, {"order": "parallel spins", "energy_meV_per_magnetic_atom": 0}]}, "ground_state": {"method": "r²SCAN+U", "program": "dft", "energy_above_hull_meV_per_atom": 120}, "notes_on_the_results": {"notes": ["By their coarse meshes of k-points, the list's energies can be several meV off.", "The lowest orders that were compared lie within 1 meV per magnetic atom of each other, so in this method the crystal would order only below about 10 K, if at all, unless other pairs of spins couple more strongly.", "The magnetic order is undecided, since the lowest states are too close to rank with confidence. One of them has a net moment of 2.0 μB per formula unit, and the values are for another. Spins are parallel out to 5.65 Å, and opposed in all of the Ni–Ni pairs at 5.84 Å and in all at 8.12 Å. The spins form alternating (001) layers, 4.8 Å apart.", "This is the lowest state found from seven collinear starts. The list's distances and energies, per Ni, are from rougher runs with fewer k-points, on the structure relaxed from parallel spins. With the full k-points, and relaxed only where that promised a gain, this state lies 0.1 meV per Ni below parallel spins. Relaxing this order promised next to no gain, so its structure is the one to which the parallel start relaxed. The gap depends on the order: in r²SCAN+U and on the same k-points, another state, with a net moment of 2.0 μB per formula unit, has a gap that is 0.06 eV narrower. The list leaves out further states, from −0.1 up."]}}